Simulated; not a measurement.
{"formula": "HgCr2S4", "space_group": "Fd-3m", "property": "relaxed structure and ground state", "method": {"name": "r²SCAN+D4", "program": "dft", "in_general": "The crystal is relaxed with density functional theory in a plane-wave PAW code, using r²SCAN+D4, with spin. That is r²SCAN, a meta-GGA functional, with the D4 correction for dispersion forces. DFT starts from a learned potential's guess (PET-MAD or PET-OMat) where that lies near the starting structure, and from the starting structure too where the guess goes far. A few collinear magnetic orders are tried wherever a moment survives, and the relaxation keeps the starting symmetry unless such an order lowers it. All this is at 0 K, for perfectly ordered crystals, without zero-point energy, spin–orbit coupling or a Hubbard U. D4 adds an attraction between pairs of atoms, whose strength goes by their elements, their numbers of neighbours and their estimated charges, and a term for triples. For many elements the pairs' strength can change abruptly with the number of neighbours, which put steps of up to 40 meV per atom in the energies of their measured crystals as we scaled the cells. Such steps turned up with Be, Na, Mg, K, Ca, Cr, Mn, Fe, Co, Ni, Rb, Sr, Tc, Ru, Pd, In, Sn, Cs, Ba, Eu, Re, Os, Tl and Pb, though seldom with some of them. Smaller ones, of up to about 7 meV per atom, also turned up with some of the other elements, most often Mo and W."}, "notes": ["The dispersion term of r²SCAN+D4 can change abruptly with an atom's number of neighbours. As we scaled measured crystals' cells, this put steps of up to 41 meV per atom in the energies of some with Cr. We didn't check this crystal or its elements' references for such a step. One could make its cell and energy wrong."], "structure": {"origin_choice": 2, "cell": {"a": 10.254}, "sites": [["Hg", "8a", 0.125, 0.125, 0.125], ["Cr", "16d", 0.5, 0.5, 0.5], ["S", "32e", 0.2657, 0.2657, 0.2657]], "relaxed_in": "r²SCAN+D4", "starting_structure": "a calculated one from the Materials Project", "before_relaxation": {"space_group": "Fd-3m", "origin_choice": 2, "cell": {"a": 10.3}, "sites": [["Hg", "8a", 0.125, 0.125, 0.125], ["Cr", "16d", 0.5, 0.5, 0.5], ["S", "32e", 0.2659, 0.2659, 0.2659]]}}, "values": {"volume_Å3_per_atom": 19.25, "density_g_per_cm3": 5.33, "formation_energy_eV_per_atom": -0.886, "band_gap_eV": 0.39, "least_direct_gap_eV": 0.47, "magnetic_order": "ferromagnetic", "net_spin_moment_μB_per_formula_unit": 6.0, "largest_atomic_spin_moment_μB": 2.78}, "notes_on_the_results": {"notes": ["Relaxed HgCr₂S₄: space group Fd-3m, 14 atoms in the primitive cell, 19.25 Å³ per atom, 5.33 g/cm³", "Neighbours: Hg has 4 S at 2.50 Å [HgS₄ tetrahedron]. Cr has 6 S at 2.41 Å [CrS₆ octahedron, angles 82 to 98°]. S has 3 Cr at 2.41 Å and 1 Hg at 2.50 Å. The shortest Cr–Cr distance is 3.63 Å.", "Formation energy: −0.886 eV per atom, from solid Hg (space group R-3m), antiferromagnetic bcc Cr (space group Im-3m) and orthorhombic S₈ (space group Fddd).", "Magnetism: ferromagnetic, with a net moment of 6.00 μB per formula unit (μ₀M = 0.519 T). The moments within atomic spheres, whose radii are about 0.4 of each atom's shortest bond and so grow with it, are Cr 2.78, S −0.07 μB.", "This is the lowest state found from six collinear starts. On the structure relaxed from parallel spins, rougher runs with fewer k-points give the states these energies in meV per Cr, by the share of Cr–Cr pairs that are opposed: parallel, 0; 1/4 at 3.63 Å and half at 6.28 Å, +11.8; 1/3 at 3.63 Å and 2/3 at 6.28 Å, +15.2; 2/3 at 3.63 Å and 1/3 at 6.28 Å, +42. With each relaxed and with the full k-points, the best other state lies 11.6 meV per Cr higher. The gap depends on that small lead: on the k-points of the final runs in r²SCAN+D4, the opposed order at +11.6 meV per Cr has a gap about 0.8 eV wider than this one's. The list leaves out further states, from +50 up.", "Band gap (r²SCAN+D4): 0.39 eV, from the top of the valence bands at a point near k = (0.22, 0.22, 0) in the majority spin to the bottom of the conduction bands at Γ in the other. At their nearest, the two edges' k-points lie 0.19 Å⁻¹ apart. The least direct gap within one spin is 0.47 eV, at Γ. Here k is in the reciprocal axes of the conventional cell."]}, "run_times": {"this_calculation": ["r²SCAN+D4 single point, 9 runs: from 6 s (14 atoms, 4×4×4 k-mesh, light settings) to 30 s (28 atoms, 32 k-points, spin-polarised, light settings) on 4 vCPUs (Intel Xeon), summing to 2.6 min.", "r²SCAN+D4 single point (28 atoms, 108 k-points, spin-polarised): 14 s on 16 vCPUs (AMD EPYC).", "r²SCAN+D4 relaxation, 2 runs (spin-polarised): 8 s (14 atoms, 4×4×4 k-mesh, 5 steps) and 9 s (28 atoms, 25 k-points, 4 steps) on 16 vCPUs.", "r²SCAN+D4 single point with band energies (14 atoms, 6×6×6 k-mesh, bands at 33 k-points, spin-polarised): 6 s on 16 vCPUs (AMD EPYC).", "r²SCAN+D4 single point with band energies (14 atoms, 6×6×6 k-mesh, bands at 11 k-points, spin-polarised): 16 s on 4 vCPUs (Intel Xeon).", "Together these used 21 vCPU-minutes."]}}